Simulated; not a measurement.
{"formula": "LaAlO3", "space_group": "Cmcm", "property": "point defect", "of": {"defect": "Si on Al's site", "site": ["Al", "8g", 0.1289, 0.7944, 0.25]}, "method": {"name": "HSE06 supercell at one k-point, with the atoms held where r²SCAN left them after a search in PBEsol, and corrected for its size", "program": "VASP 6.6.1, with our DFT code for the band gap and the permittivities, and pydefect 0.10.1 for the correction"}, "notes": ["Only the nearest neighbours are listed, so longer bonds may be left out.", "The remaining notes are on the crystal's structure and ground state.", "The gap in r²SCAN is typically 20 to 30% too narrow, by our tests."], "caution": "Some of these results are doubtful; see the notes after them.", "structure": {"cell": {"a": 12.304, "b": 7.095, "c": 10.177}, "sites": [["La", "4a", 0, 0, 0], ["La", "8e", 0.3292, 0, 0], ["Al", "4c", 0, 0.406, 0.25], ["Al", "8g", 0.1289, 0.7944, 0.25], ["O", "4c", 0, 0.9042, 0.25], ["O", "8f", 0, 0.3118, 0.0911], ["O", "8g", 0.1191, 0.5458, 0.25], ["O", "16h", 0.1773, 0.1565, 0.5936]], "relaxed_in": "r²SCAN", "starting_structure": "a calculated one from the Alexandria database"}, "values": {"host_band_gap_eV": 6.08, "stable_charges": [1, -1], "transition_levels": [{"charges": "+1/-1", "above_valence_band_eV": 5.58, "below_conduction_band_eV": 0.51}]}, "ground_state": {"method": "r²SCAN", "program": "our DFT code", "energy_above_hull_meV_per_atom": 50, "magnetic_order": "none"}, "notes_on_the_results": {"notes": ["Charges from +1 to −3 were calculated, in a supercell of 90 atoms whose images lie 10.2 Å apart. There, at one mean-value k-point, away from Γ, VASP relaxed 21 defect structures with PBEsol, and then, with r²SCAN, the best at each charge that the defect held. A relaxation stops, often at its first step in the second functional, once it is predicted to gain under 4 meV more in the first or 8 meV in the second, and that gain is counted. One that runs out of steps may have up to 50 meV left. The size correction (after Kumagai and Oba) uses a static permittivity of 10.8 to 15.0 by axis. Of two sites it is on the one that is lowest at a charge of +1, by 0.09 eV in PBEsol. Its other charges were started only there, and on another site its levels may differ.", "VASP then ran HSE06 on five of the defect's structures and on the perfect cell, with the atoms held. Those are the states that were stable in r²SCAN or might become so, and the hybrid hasn't tested any other charge. The valence-band top is the perfect cell's highest level, moved by r²SCAN's step from its k-point to the true top, and the gap of 6.1 eV is HSE06's by our DFT code.", "As the Fermi level rises through the gap, the defect's charge goes from +1 to −1. (+1/−1) lies 5.58 eV above the valence-band top and 0.51 eV below the conduction-band bottom. It takes more than one electron at once (negative U), and there the charge 0 lies 0.47 eV higher by a hydrogen-like estimate.", "Counting from the valence-band top, the study from r²SCAN's energies, in the same gap, has (+1/−1) at 5.49 eV; (−1/−2) at 6.06 eV. Not all of that study's levels are settled.", "At a charge of +1, it has 4 O at 1.62 to 1.65 Å, where Al had 4 O at 1.73 to 1.77 Å. At a charge of −1, it has 3 O at 1.66 to 1.70 Å, where Al had 4 O at 1.73 to 1.77 Å (of which 1 O is now 2.96 Å away), and lies 0.3 Å off the site, and one O atom has moved 1.5 Å away from the defect's site.", "Much of the conduction-band bottom lies on La, whose 4f levels r²SCAN misplaces, so the defect's levels are less sure than usual.", "HSE06 often makes so wide a gap too narrow, by a few tenths of an eV or, in the widest, by over 2 eV, so levels may lie further from one edge or both than is given, and one just inside the true gap may be missed.", "The remaining notes are on the crystal's structure and ground state.", "The crystal lies 50 meV per atom above another structure of this formula, a measured one (COD 1521190) in space group R-3c."], "on_the_method": {"known_error": "Twenty donors' levels were 0.13 eV from measured ones on average, but the eight deeper than 0.1 eV were 0.3 off and the worst 1.2."}}, "run_times": {"this_property": ["Our DFT code, r²SCAN single point (30 atoms, 24 k-points): 14 s on 4 vCPUs (AMD EPYC).", "Our DFT code, HSE06 single point with band energies (30 atoms, 18 k-points, bands at 1 k-point): 3.4 min on 16 vCPUs (AMD EPYC).", "Our DFT code, r²SCAN single point with band energies (30 atoms, 48 k-points, bands at 4 k-points): 19 s on 4 vCPUs (AMD EPYC).", "Our DFT code, r²SCAN DFPT Γ-point phonons, permittivity and Born charges with their ground state (30 atoms, 24 k-points, further k-points of its own for the field's response): 66 s on 16 vCPUs (AMD EPYC).", "pydefect, finite-size charge corrections, 33 runs: 2 to 9 s each on 4 vCPUs, summing to 96 s.", "Its runs, timed or not, include those on the perfect crystal, and the semilocal search for the defect's structures."]}}